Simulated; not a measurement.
{"formula": "Au(SeO3)Cl", "space_group": "P-1", "property": "point defect", "of": {"defect": "F on Cl's site", "site": ["Cl", "2i", 0.2719, 0.1992, 0.432]}, "method": {"name": "r²SCAN+rVV10 supercell at one k-point, searched from several starting structures in PBEsol, corrected for its size, and set against HSE06's band edges", "program": "VASP 6.6.1, with our DFT code for the band edges and the permittivity, and pydefect 0.10.1 for the correction"}, "notes": ["Charges from +2 to −2 were calculated, in a supercell of 72 atoms whose images lie 10.8 Å apart. There, at one mean-value k-point, away from Γ, VASP relaxed 16 defect structures with PBEsol, and then, with r²SCAN+rVV10, the best at each charge that the defect held. A relaxation stops, often at its first step in the second functional, once it is predicted to gain under 4 meV more in the first or 8 meV in the second, and that gain is counted. One that runs out of steps may have up to 50 meV left. The size correction (after Kumagai and Oba) uses a static permittivity of 4.0 to 8.3 by axis. Of two sites it is on the one that is lowest at a charge of 0, by 0.07 eV in PBEsol. Its other charges were started only there, and on another site its levels may differ.", "An electron that might trap itself beside it wasn't sought. Only the nearest neighbours are listed, so longer bonds may be left out. HSE06 often makes so wide a gap too narrow, by a few tenths of an eV or, in the widest, by over 2 eV, so levels may lie further from one edge or both than is given, and one just inside the true gap may be missed. The edges' error also passes into the formation energies of charged states, and of those with a shallow or localised carrier.", "The remaining notes are on the crystal's structure and ground state.", "In our tests on compounds of Rh, Ir, Pd, Pt or Au with oxygen or a halogen, the gap in r²SCAN+rVV10 was typically 30 to 50% narrower than HSE06's, which may itself be too wide."], "caution": "Some of these results are doubtful; see the notes after them.", "values": {"host_band_gap_eV": 2.75, "stable_charges": [0], "transition_levels": [], "formation_energy_with_fermi_level_at_valence_band_top_eV": {"0": 0.36}, "formation_energy_with_fermi_level_in_mid_gap_eV": 0.36, "growth_for_these_energies": {"chemical_potentials_from_elements_at_0_K_eV": {"F": -2.03, "Cl": -0.71}, "in_equilibrium_with": ["elemental Au", "solid Au₂(Se₂O₅)(SeO₃)₂ from the Materials Project", "solid SeO₂ from the Materials Project", "solid SeOF₂ from the Materials Project"]}}, "structure": {"cell": {"a": 4.171, "b": 9.725, "c": 10.543, "alpha": 80.25, "beta": 87.65, "gamma": 86.92}, "sites": [["Au", "1a", 0, 0, 0], ["Au", "1b", 0, 0, 0.5], ["Au", "2i", 0.003, 0.5801, 0.1864], ["Se", "2i", 0.2212, 0.7134, 0.8982], ["Se", "2i", 0.3072, 0.1337, 0.7263], ["Cl", "2i", 0.2719, 0.1992, 0.432], ["Cl", "2i", 0.357, 0.497, 0.654], ["O", "2i", 0.0288, 0.7628, 0.2457], ["O", "2i", 0.0864, 0.0043, 0.6831], ["O", "2i", 0.0695, 0.3982, 0.1261], ["O", "2i", 0.0886, 0.1706, 0.0699], ["O", "2i", 0.3447, 0.6468, 0.0502], ["O", "2i", 0.3766, 0.0459, 0.8788]], "relaxed_in": "r²SCAN+rVV10", "starting_structure": "a measured one from the Crystallography Open Database"}, "ground_state": {"method": "r²SCAN+rVV10", "program": "our DFT code", "energy_above_hull_meV_per_atom": 0, "magnetic_order": "none"}, "notes_on_the_results": {"notes": ["Aligned by the mean electrostatic potential, HSE06's valence-band top lies 0.65 eV below r²SCAN+rVV10's, and its conduction-band bottom 0.46 eV above r²SCAN+rVV10's, whose gap is 1.65 eV with the supercell's settings. These values leave out spin–orbit coupling, which hardly changes the ground state's gap. Unless it is said below, a deep level stays put while those edges move, so its depth changes by that edge's shift.", "The defect is neutral at every Fermi level, with no level in the gap.", "At a charge of 0, it has 1 Au at 1.98 Å, where Cl had 1 Au at 2.29 Å, and lies 0.5 Å off the site.", "By these energies the crystal can't form from Cl₂ and O₂ at 1000 K and 1 bar (−1.20 eV for Cl and −1.10 eV for O), so the growth that needs the least of those gases is taken, whether or not it is the best.", "With the Fermi level at the valence-band top, the formation energy is 3.87 eV at a charge of +2. By these runs that charge is never stable, and in a larger cell the defect may not keep it."], "on_the_method": {"known_error": "This sort of defect wasn't checked systematically, but donors' levels deeper than 0.1 eV were 0.4 eV from measured ones on average, and anion vacancies' 0.6 eV; formation energies were 0.5 eV off for Schottky and Frenkel pairs, nearly all in halides, and a like calculation of neutral oxygen vacancies was 0.8 eV off."}}, "run_times": {"this_property": ["Our DFT code, r²SCAN single point (24 atoms, 24 k-points): 25 s on 4 vCPUs (AMD EPYC).", "Our DFT code, r²SCAN single point (24 atoms, 96 k-points): 20 s on 16 vCPUs (AMD EPYC).", "Our DFT code, r²SCAN single point with band energies, 3 runs (24 atoms, 24 k-points): from 13 s (bands at 30 k-points) to 21 s (bands at 109 k-points) on 16 vCPUs (AMD EPYC), summing to 54 s.", "Our DFT code, HSE06 single point with band energies (24 atoms, 24 k-points, bands at 1 k-point): 4.6 min on 16 vCPUs (Intel Xeon).", "Our DFT code, r²SCAN single point with band energies (24 atoms, 56 k-points, bands at 4 k-points): 14 s on 16 vCPUs (Intel Xeon).", "Our DFT code, r²SCAN DFPT Γ-point phonons, permittivity and Born charges with their ground state (24 atoms, 40 k-points, further k-points of its own for the field's response): 4.0 min on 16 vCPUs (Intel Xeon).", "pydefect, finite-size charge corrections, 15 runs: 2 to 5 s each on 4 vCPUs, summing to 41 s.", "Its runs, timed or not, include those on the perfect crystal, and any on an element, but not those behind its hull of competing phases."]}}